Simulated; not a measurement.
{"formula": "Ca2RhF8", "space_group": "C2/m", "property": "relaxed structure and formation energy", "method": {"name": "r²SCAN", "program": "dft", "known_error": "On oxides and halides in our tests, it missed measured formation enthalpies by 0.07 eV per atom and volumes by 1% on average. Its competing phases and elements may have used one too. Put on one zero, their energies agreed within 0.13 meV per atom in nine of ten, but about one magnetic run in fifty ended in another state."}, "notes": ["A learned potential took the relaxation's first steps, and DFT finished it. No distortion of lower symmetry was looked for, except any that an order of spins or orbitals brings, so the crystal may be unstable against one.", "The hull is built from a list of measured and predicted phases of these elements, in the same method. Most of those were relaxed by a learned potential and then loosely by DFT, which in a few left the potential's cell as it was.", "In our tests the cohesive energies of 22 transition metals missed by 0.4 eV per atom on average, and a compound carries its elements' errors in proportion.", "A label such as F1 counts that element's sites, in the structure's order.", "The formation energy is relative to fcc Ca, fcc Rh and F₂ molecules.", "Our list of phases has no other structure of this formula, so none was compared.", "The calculation leaves out spin–orbit coupling, which is strong on Rh, and can change or remove the moments, and with them the order and any gap.", "r²SCAN can choose the wrong magnetic order, or give one to a crystal that really has none."], "caution": "Some of these results are doubtful; see the notes after them.", "structure": {"cell": {"a": 9.57, "b": 7.263, "c": 4.509, "beta": 109.64}, "sites": [["Ca", "4i", 0.3434, 0, 0.6417], ["Rh", "2a", 0, 0, 0], ["F", "4i", 0.1217, 0, 0.7508], ["F", "4i", 0.4092, 0, 0.1916], ["F", "8j", 0.1341, 0.1813, 0.2617]], "relaxed_in": "r²SCAN", "before_relaxation": {"source": "a calculated one from the Alexandria database", "space_group": "C2/m", "cell": {"a": 9.733, "b": 7.382, "c": 4.575, "beta": 109.63}, "sites": [["Ca", "4i", 0.3447, 0, 0.6432], ["Rh", "2a", 0, 0, 0], ["F", "4i", 0.1231, 0, 0.753], ["F", "4i", 0.4103, 0, 0.193], ["F", "8j", 0.134, 0.1813, 0.2646]]}}, "values": {"formation_energy_eV_per_atom": -3.103, "energy_above_hull_meV_per_atom": 0, "cohesive_energy_eV_per_atom": 4.62, "band_gap_eV": 0.44, "gap_is_direct": false, "least_direct_gap_eV": 0.5, "density_g_per_cm3": 3.77, "volume_Å3_per_atom": 13.42, "magnetic_order": "ferromagnetic", "kind_of_order_is_decided_in_this_method": false, "net_moment_μB_per_formula_unit": 1.0, "dimensions_of_bonding": 3, "is_polar": false, "nearest_neighbours_Å": {"Rh–F": 1.87, "Ca–F": 2.23}, "neighbours": {"Ca": "8 F at 2.23 to 2.52 Å [CaF₈ triangular dodecahedron]", "Rh": "6 F (2 at 1.87 and 4 at 1.94 Å) [RhF₆ octahedron, angles 86 to 94°]", "F1": "1 Rh at 1.87 Å and 1 Ca at 2.33 Å", "F2": "3 Ca (1 at 2.23, 1 at 2.32 and 1 at 2.34 Å)", "F3": "1 Rh at 1.94 Å and 2 Ca at 2.35 and 2.52 Å"}, "shortest_distances_of_other_pairs_Å": {"Ca–Rh": 3.58, "Ca–Ca": 3.59}, "lowest_mixture_of_other_formulas": [{"formula": "CaRhF6", "space_group": "R-3", "share_of_atoms": 0.727, "formation_energy_eV_per_atom": -2.672, "structure_is_from": "the Materials Project"}, {"formula": "CaF2", "space_group": "Fm-3m", "share_of_atoms": 0.273, "formation_energy_eV_per_atom": -4.245, "structure_is_from": "the Materials Project"}], "energy_above_that_mixture_meV_per_atom": -2}, "notes_on_the_results": {"notes": ["Through its 8 F, Ca shares edges with 4 Ca and 1 Rh, and corners with 2 Ca and 3 Rh. Through its 6 F, Rh shares edges with 2 Ca, and corners with 6 Ca.", "The relaxed crystal is itself among the listed phases, one from Alexandria.", "The magnetic order is undecided, since the lowest states are too close to rank with confidence.", "A distortion to a lower symmetry strains the crystal by up to 0.7% and shifts atoms by up to 0.04 Å, which is averaged out in the structure that is given. Before that averaging, Rh has 6 F (2 at 1.87, 2 at 1.92 and 2 at 1.96 Å).", "The band gap is indirect, from the zone-boundary point k = (0.5, 0.5, 0) to the zone-boundary point k = (0.5, 0.5, −0.5). Both edges of the gap belong to the minority spin. The least direct gap within one spin lies at a point near k = (0.43, 0.5, −0.33). Here k is in the reciprocal axes of the conventional cell.", "Without a U, the gap in r²SCAN of a compound with moments on an open d shell can be several times too narrow."]}, "run_times": {"relaxation_and_ground_state": ["The learned potential PET-MAD, first guess at the structure, which DFT may not use (11 atoms): 15 s on 4 vCPUs (AMD EPYC).", "r²SCAN single point, 7 runs (11 atoms): from 9 s (147 k-points, light settings) to 16 s (144 k-points, spin-polarised, light settings) on 4 vCPUs (AMD EPYC), summing to 98 s.", "r²SCAN single point, 10 runs (spin-polarised): from 7 s (22 atoms, 72 k-points, light settings) to 26 s (22 atoms, 144 k-points) on 16 vCPUs (AMD EPYC), summing to 2.6 min.", "r²SCAN relaxation, 2 runs (spin-polarised): 11 s (11 atoms, 147 k-points, 5 steps) and 34 s (22 atoms, 80 k-points, 6 steps) on 16 vCPUs (AMD EPYC).", "r²SCAN single point with band energies, 2 runs (11 atoms, 280 k-points, spin-polarised): 16 s (bands at 45 k-points) and 28 s (bands at 392 k-points) on 16 vCPUs (AMD EPYC).", "Together these used 72 vCPU-minutes."]}}